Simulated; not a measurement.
{"compound": "Fe(C12H16O4)(CO)3", "formula": "C15H16FeO7", "g_per_mol": 364.1, "ligands_with_charges_guessed_from_their_bond_lengths": {"C12H16O4": "CC(=O)OC1=CC(C)(C)CC(OC(C)=O)=C1, bound by 4 C", "CO": "[C-]#[O+], bound by 1 C"}, "crystal": "The start is a measured structure (at 100 K, Romanski et al., 2011, doi:10.1107/S1600536811041298; COD 2232439). As it's used here, it's in P2_1/c and is made of molecules, with 4 C15H16FeO7 in a primitive cell.", "method": "Plane-wave PAW DFT in VASP 6.6.1, at 520 eV, without spin–orbit coupling. rev-vdW-DF2 relaxed the crystal, with its cell and in its starting symmetry unless a mode at Γ proved clearly unstable, and the free molecule. r²SCAN-D4, r²SCAN+rVV10 and, in all but the dearest crystals, PBE0-D4 are single points on those structures. The compound is taken to stay this crystal and to evaporate whole: melting, other crystal forms, the loss of a ligand and decomposition weren't calculated, so a value doesn't show that it can be sublimed. Each molecule is in a cube that keeps it over 9 Å from its images, with a dipole correction. The crystal's k-mesh is 2×2×2 for its energies, in a primitive cell of 10.9×11.9×13.0 Å, and repeats over at least 10.5 Å for its relaxation. PBE0's exact exchange is cut off at 7 Å in both phases. No larger or smaller molecule was tried in the vapour. Every method shares rev-vdW-DF2's harmonic vibrations. The crystal has no thermal expansion or disorder, which overstates the entropy of sublimation and the pressure. The gas is ideal, with one conformer and any mirror image. Above its melting point the real pressure is the liquid's, which is lower. The vibrations come from finite differences, of 0.007 Å in the gas and 0.007 Å in the crystal, in a cell of 156 atoms at one k-point, with Phonopy and no dipole–dipole correction. Imaginary modes count as real, and none as under 8 cm⁻¹. By our own approximation, each group that can turn has a weak further spring, so that its entropy tends to a free rotor's and doesn't grow without limit.", "known_errors": ["In a check against measurements, rev-vdW-DF2 met our marks for enthalpies and temperatures, but missed our mark for changes between like compounds. They're mostly halides, carbonyls, cyclopentadienyls and β-diketonates, with no amide or alkoxide. Some vibrations, single points and gases' shapes were redone after its first scores.", "On 69 measured crystals the enthalpy's mean error was 13% in rev-vdW-DF2, 13% in r²SCAN-D4, 19% in r²SCAN+rVV10 and 11% in PBE0-D4, with biases of +8%, +3%, +17% and +3%. Part of that is the measurements', as two of one compound differ by 13% on average, in the 39 that have several. In rev-vdW-DF2 the change between 92 like pairs was off by 14 kJ/mol (81% of its mean size), with the right sign in 40 of the 53 changes of 10 kJ/mol or more.", "On 29, the kelvins at which a measured pressure is reached were off by 8%, 12%, 8% and 12%, in that order of methods, and the pressures by a mean 1.0, 1.6, 1.0 and 1.7 powers of ten. For the 16 metal-organics, hypothetical packings included, log10 of the calculated pressure over the measured one averaged +1.2, +1.9, +0.1 and +2.4, and 9 M(acac)3's entropies of sublimation were 12 to 20% too high, which r²SCAN+rVV10's high enthalpies offset.", "Hypothetical packings were off by 24% in 25 enthalpies and 15% in 6 temperatures, in rev-vdW-DF2. The worst temperature, ZrBr4's, was off by -44%.", "A second DFT program, our DFT code, repeated 44 early crystals' static energies on the same structures. It differed by a mean 1.5% in r²SCAN+rVV10, but was always lower in rev-vdW-DF2: by 4 to 7% for compounds with carbon, and by up to 18% for halides.", "In small crystals, 680 eV (six tested) or finer grids (five) moved the static energies by 0.6% at most. Another 3 Å on the least vacuum and the mesh's least repeat (eleven) moved them by up to 0.3%, or 2% in SbI3. A larger cell for the vibrations moved six crystals' entropies by up to 1.6%, and their lowest optical modes by up to 7%, but in 39 whose first cell had forces of over 0.04 eV/Å it moved the entropy by up to 6%, and in 17 of those a low mode by 10 to 58%. ", "For a random 30 early molecules of over 35 atoms, a longer search of the gas's shapes, from another seed, gained at most 0.6 kJ/mol (0.3% of the static energy). "], "spin": {"net_unpaired_electrons": "0", "about": "No other spin of the crystal's own molecule was calculated."}, "sublimation": [{"change": "Fe(C12H16O4)(CO)3, crystal → Fe(C12H16O4)(CO)3, gas", "static_energy_kJ_per_mol": {"rev-vdW-DF2": 121.8, "r²SCAN-D4": 113.5, "r²SCAN+rVV10": 131.9, "PBE0-D4": 105.7, "range": "26.2 kJ/mol, 22% of their mean size"}, "enthalpy_at_298_K_kJ_per_mol": {"rev-vdW-DF2": 115.8, "r²SCAN-D4": 107.5, "r²SCAN+rVV10": 125.9, "PBE0-D4": 99.7, "range": "26.2 kJ/mol, 23% of their mean size"}, "entropy_at_298_K_and_1_bar_J_per_mol_K": 251, "zero_point_change_kJ_per_mol": -4.8}], "vapour_pressure_over_the_crystal": {"°C": [25, 50, 100, 150], "log10_Pa": {"r²SCAN-D4": [-0.7, 0.7, 3.1, 4.8], "r²SCAN+rVV10": [-3.9, 0.5, 2.5], "PBE0-D4": [0.7, 2.0, 4.1, 5.8]}, "K_at_which_it_is_133_Pa_(1_Torr)": {"rev-vdW-DF2": 379, "r²SCAN-D4": 351, "r²SCAN+rVV10": 412, "PBE0-D4": 326, "range": "86 K, 23% of their mean size"}}, "parts_of_the_first_static_energy_kJ_per_mol": {"parting_the_rigid_molecules_in_rev-vdW-DF2": 128.0, "their_relaxing_in_the_gas_in_rev-vdW-DF2": -6.2, "the_D4_term_of_r²SCAN-D4": 65.5, "the_D4_term_of_PBE0-D4": 107.5}, "in_rev-vdW-DF2": {"mean_bonds_Å": {"measured": {"Fe–C": 1.957}, "relaxed_crystal": {"Fe–C": 1.951}, "gas": {"Fe–C": 1.948}}, "crystal": {"density_g_per_cm3": 1.516, "short_contacts_between_molecules_Å": {"O···H": 2.32, "C···H": 2.74, "O···C": 3.08, "Fe···O": 3.97}, "lowest_optical_modes_at_Γ_cm-1": "34 34 35 38 43 44 44 45 51 52 53 54", "space_group": "P2_1/c", "hall_symbol": "-P 2ybc", "cell_Å_and_degrees": [10.9, 11.946, 12.973, 90.0, 109.154, 90.0], "fractional_sites": "Fe 0.6649 0.3047 0.4250; O 0.4117 0.2774 0.4563; O 0.7617 0.0901 0.5304; O 0.5737 0.2376 0.1949; O 0.8685 0.2067 0.2646; O 0.8679 0.5782 0.6750; O 0.9507 0.2807 0.4356; O 0.6812 0.4774 0.6007; C 0.5137 0.2899 0.4474; C 0.7221 0.1751 0.4887; C 0.6130 0.2651 0.2860; C 0.9551 0.2120 0.3526; C 0.7675 0.5400 0.6823; C 0.0779 0.1448 0.3866; C 0.7193 0.5518 0.7773; C 0.6228 0.5315 0.2081; C 0.7647 0.6431 0.3656; C 0.8321 0.4459 0.3332; C 0.7160 0.5242 0.3259; C 0.6444 0.4799 0.4014; C 0.8308 0.3850 0.5225; C 0.8479 0.3580 0.4206; C 0.7195 0.4506 0.5106; H 0.0716 0.0781 0.3270; H 0.0952 0.1081 0.4679; H 0.1604 0.2005 0.3921; H 0.6197 0.5853 0.7509; H 0.7843 0.6072 0.8384; H 0.7165 0.4685 0.8126; H 0.5398 0.5862 0.2038; H 0.5847 0.4490 0.1753; H 0.6728 0.5670 0.1544; H 0.6831 0.6974 0.3659; H 0.8129 0.6810 0.3112; H 0.8349 0.6408 0.4489; H 0.8186 0.4043 0.2547; H 0.9242 0.4933 0.3535; H 0.5501 0.5189 0.3911; H 0.8904 0.3510 0.6011"}, "gas": {"Fe(C12H16O4)(CO)3": {"search": "The learned potential OrbMol-v2 relaxed 40 shaken starts, with any groups turned, and no other isomer tried. DFT relaxed the shape that it has in the crystal's start, and the potential's lowest. The second ended lower, by 0.3 kJ/mol.", "ligand_atoms_at_bonding_distance": "Fe has 7 C", "dipole_D": 3.43, "symmetry_within_0.3_Å": {"symmetry_number": 1, "is_chiral": true}, "lowest_modes_cm-1": "26 36 43 49 61 65 71 74 80 87 88 101", "structure_Å": "Fe 0.510 -0.362 0.748; O 2.955 -1.977 0.987; O -1.047 -2.026 2.595; O 1.246 1.751 2.649; O -1.926 1.728 2.374; O -0.221 -1.182 -3.777; O -2.476 0.400 0.596; O 1.063 -1.628 -1.939; C 1.984 -1.346 0.898; C -0.410 -1.383 1.865; C 0.928 0.932 1.891; C -2.733 1.029 1.794; C 0.646 -1.842 -3.244; C -4.117 0.687 2.268; C 1.423 -2.972 -3.852; C 1.341 3.151 -0.664; C 0.318 2.182 -2.732; C -0.895 1.960 -0.507; C 0.487 1.999 -1.208; C 1.190 0.658 -0.975; C -0.849 -0.595 -0.787; C -1.208 0.563 -0.019; C 0.471 -0.537 -1.278; H -4.139 -0.369 2.578; H -4.848 0.807 1.457; H -4.378 1.323 3.120; H 2.479 -2.679 -3.951; H 1.010 -3.211 -4.837; H 1.392 -3.854 -3.196; H 2.320 3.181 -1.169; H 1.514 3.058 0.417; H 0.838 4.114 -0.846; H 1.295 2.137 -3.241; H -0.130 3.165 -2.952; H -0.323 1.396 -3.159; H -0.915 2.646 0.352; H -1.697 2.279 -1.200; H 2.263 0.642 -1.198; H -1.497 -1.463 -0.906"}}}, "run_times": ["r²SCAN single point on a molecule, to choose its spin, in VASP (39 atoms): 81 s on 16 vCPUs (Intel Xeon).", "rev-vdW-DF2 relaxation of a crystal and its cell in VASP (156 atoms): 2,293 s on 16 vCPUs (Intel Xeon).", "rev-vdW-DF2 force constants of a crystal by finite differences in VASP, 3 runs (156 atoms): 5,531 to 7,610 s each on 16 vCPUs (AMD EPYC, Intel Xeon).", "phonons and free energies from the force constants, in Phonopy (156 atoms): 6 s on 4 vCPUs (AMD EPYC).", "single points on a crystal, up to r²SCAN+rVV10, in VASP (156 atoms): 1,325 s on 16 vCPUs (AMD EPYC).", "single points on a crystal, up to PBE0, in VASP (156 atoms): 16,724 s on 32 vCPUs (AMD EPYC).", "rev-vdW-DF2 single point on a molecule in its crystal's shape, in VASP (39 atoms): 308 s on 16 vCPUs (Intel Xeon).", "a search of a molecule's shapes, with the learned potential OrbMol-v2 (39 atoms): 230 s on 8 vCPUs (AMD EPYC).", "rev-vdW-DF2 relaxation of a molecule in VASP, 2 runs (39 atoms): 2,497 to 3,960 s each on 16 vCPUs (AMD EPYC, Intel Xeon).", "rev-vdW-DF2 force constants of a molecule by finite differences in VASP, 6 runs (39 atoms): 1,939 to 2,678 s each on 16 vCPUs (AMD EPYC, Intel Xeon).", "single points on a molecule, up to r²SCAN+rVV10, in VASP (39 atoms): 835 s on 16 vCPUs (AMD EPYC).", "single points on a molecule, up to PBE0, in VASP (39 atoms): 589 s on 16 vCPUs (AMD EPYC)."]}